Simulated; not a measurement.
{"material": "Al₀.₉₃₇₅Ga₀.₀₆₂₅N/Al₀.₈₁₂₅Ga₀.₁₈₇₅N on GaN(0001)", "family": "junctions of wurtzite nitrides and oxides", "design": {"substrate": "GaN", "face": "0001", "first": "Al0.9375Ga0.0625N", "second": "Al0.8125Ga0.1875N"}, "junction": "Al₀.₉₃₇₅Ga₀.₀₆₂₅N/Al₀.₈₁₂₅Ga₀.₁₈₇₅N on GaN(0001)", "substrate": "GaN", "face": "0001", "method": "VASP. Each layer is strained to the substrate's lattice and relaxed in r²SCAN+rVV10. Its band edges are HSE06's, plus the shift that spin–orbit coupling gives the valence edge in r²SCAN. A superlattice of the two, relaxed in r²SCAN, lines them up. An alloy's conduction edge is the centre of its lowest unfolded valley.", "check_against_measurements": {"summary": "Against ten measured wurtzite junctions, all with GaN or ZnO as one side, changes in the barrier for holes were worse than predicting none. That comes from ScAlN on GaN, which missed a second-hand value (Jin et al., 2020, as quoted by Lonergan et al., 2026) by 0.79 eV. Our DFT code gives the same barrier within 0.01, and the cause is unchecked. Scandium was left out of these rules after that was seen. The other nine missed by 0.07 on average, where their measured barriers average only 0.11 and none is over 0.25, so they miss the bar too. Of four barriers for electrons, two came out at about half the measured value, and one at over twice it. Larger barriers are unchecked, and the gaps weren't scored.", "properties": {"barrier for electrons": {"bar": "missed, with only four measured junctions against the six needed, which were 0.18 eV off on barriers that average 0.33", "least_change_taken_as_resolved": "0.35 eV"}, "barrier for holes": {"bar": "missed, with an error in a change of 0.25 eV, or 0.09 without one junction with scandium, where predicting no change has 0.17 and the bar is half of that", "least_change_taken_as_resolved": "0.35 eV"}}, "failed": {"barrier for holes, counting one junction with scandium, which was then left out of the family": "an error in a change of 0.25 eV, against a bar of 0.09 and 0.17 for predicting no change"}}, "limits": "The atoms are at rest and the interfaces abrupt. Each layer is taken as coherent and uniform, whether or not it could be grown so. This method's gaps are mostly too small, by up to about 0.3 eV in cubic III–V compounds, 0.5 in cubic II–VI ones and 0.9 in ZnO, so it can close a narrow gap that is really open. On this polar face the layers' polarisation gives them fields. The barriers are the steps at the interfaces, without those. An alloy's small cell can split its top valence bands without any strain, which lifts its valence edge. The small cell also mixes the valleys, so the conduction edge can lie 0.3 eV above the cell's lowest level, and is then uncertain by about 0.1. The line-up is the mean over two cuts of the alloy's cell, of which the first is shown.", "definition": "A barrier is the step in energy that a carrier meets in passing from the first layer into the second, as the mean of the superlattice's two interfaces. For electrons it is the second layer's conduction edge less the first's, and for holes the first layer's valence edge less the second's.", "barriers_eV": {"HSE06": {"electrons": -0.234, "holes": -0.027}, "HSE06 with spin–orbit coupling": {"electrons": -0.234, "holes": -0.027}}, "alignment_as_calculated": "of type I, with both carriers in the second layer, though its smaller barrier is near enough to zero for the method's error to change the type", "fields_along_0001_in_the_superlattices_layers_MV_per_cm": [0.8, -1.4], "first_layer": {"material": "Al0.9375Ga0.0625N", "cell": "one special quasirandom structure of 32 atoms", "unstrained_a_by_Vegards_law_A": 3.107, "mean_strain_in_plane_percent": 2.41, "strain_along_growth_axis_percent": -1.36, "mean_tensile_stress_in_plane_GPa": 10.8, "mean_bond_lengths_A": {"Al–N": 1.912, "Ga–N": 1.963}, "band_gap_eV": {"HSE06": 4.93, "HSE06 with spin–orbit coupling": 4.93}, "HSE06_valleys_above_conduction_edge_eV": {"Γ": [0.0], "U": [1.12, 1.12, 1.12], "K": [1.41], "M": [1.65, 1.65, 1.65]}, "r2SCAN_splitting_of_top_two_valence_bands_by_strain_and_the_cells_low_symmetry_eV": 0.452, "structure_before_relaxing": {"cell_A": [[6.364, 0.0, 0.0], [-3.182, 5.511, 0.0], [0.0, 0.0, 9.824]], "symbols": ["Al", "N", "Al", "N", "Al", "N", "Al", "N", "Al", "N", "Al", "N", "Al", "N", "Al", "N", "Al", "N", "Al", "N", "Al", "N", "Al", "N", "Al", "N", "Al", "N", "Al", "N", "Ga", "N"], "positions_A": [[0.0, 1.837, 1.228], [0.0, 1.837, 3.07], [1.591, 0.919, 3.684], [1.591, 0.919, 0.614], [0.0, 1.837, 6.14], [0.0, 1.837, 7.982], [1.591, 0.919, 8.596], [1.591, 0.919, 5.526], [-1.591, 4.593, 1.228], [-1.591, 4.593, 3.07], [0.0, 3.674, 3.684], [0.0, 3.674, 0.614], [-1.591, 4.593, 6.14], [-1.591, 4.593, 7.982], [0.0, 3.674, 8.596], [0.0, 3.674, 5.526], [3.182, 1.837, 1.228], [3.182, 1.837, 3.07], [4.773, 0.919, 3.684], [4.773, 0.919, 0.614], [3.182, 1.837, 6.14], [3.182, 1.837, 7.982], [4.773, 0.919, 8.596], [4.773, 0.919, 5.526], [1.591, 4.593, 1.228], [1.591, 4.593, 3.07], [3.182, 3.674, 3.684], [3.182, 3.674, 0.614], [1.591, 4.593, 6.14], [1.591, 4.593, 7.982], [3.182, 3.674, 8.596], [3.182, 3.674, 5.526]]}, "structure_after_relaxing": {"cell_A": [[6.364, 0.0, 0.0], [-3.182, 5.511, 0.0], [0.0, 0.0, 9.831]], "symbols": ["Al", "N", "Al", "N", "Al", "N", "Al", "N", "Al", "N", "Al", "N", "Al", "N", "Al", "N", "Al", "N", "Al", "N", "Al", "N", "Al", "N", "Al", "N", "Al", "N", "Al", "N", "Ga", "N"], "positions_A": [[0.0, 1.837, 1.197], [0.0, 1.837, 3.101], [1.589, 0.92, 3.656], [1.591, 0.918, 0.647], [0.0, 1.837, 6.111], [0.0, 1.837, 8.022], [1.591, 0.919, 8.57], [1.588, 0.92, 5.556], [-1.586, 4.596, 1.208], [-1.588, 4.595, 3.11], [0.0, 3.672, 3.656], [0.0, 3.675, 0.647], [-1.589, 4.594, 6.1], [-1.556, 4.613, 8.0], [-0.0, 3.674, 8.57], [0.0, 3.671, 5.556], [3.182, 1.831, 1.208], [3.182, 1.833, 3.11], [4.775, 0.92, 3.656], [4.773, 0.918, 0.647], [3.182, 1.835, 6.1], [3.182, 1.796, 8.0], [4.773, 0.919, 8.57], [4.776, 0.92, 5.556], [1.586, 4.596, 1.208], [1.588, 4.595, 3.11], [3.182, 3.674, 3.651], [3.182, 3.674, 0.704], [1.589, 4.594, 6.1], [1.556, 4.613, 8.0], [3.182, 3.674, 8.572], [3.182, 3.674, 5.557]]}}, "second_layer": {"material": "Al0.8125Ga0.1875N", "cell": "one special quasirandom structure of 32 atoms", "unstrained_a_by_Vegards_law_A": 3.117, "mean_strain_in_plane_percent": 2.09, "strain_along_growth_axis_percent": -1.05, "mean_tensile_stress_in_plane_GPa": 9.5, "mean_bond_lengths_A": {"Al–N": 1.911, "Ga–N": 1.961}, "band_gap_eV": {"HSE06": 4.669, "HSE06 with spin–orbit coupling": 4.669}, "HSE06_valleys_above_conduction_edge_eV": {"Γ": [0.0], "U": [1.28, 1.28, 1.28], "K": [1.68], "M": [1.86, 1.84, 1.84]}, "r2SCAN_splitting_of_top_two_valence_bands_by_strain_and_the_cells_low_symmetry_eV": 0.311, "structure_before_relaxing": {"cell_A": [[6.364, 0.0, 0.0], [-3.182, 5.511, 0.0], [0.0, 0.0, 9.897]], "symbols": ["Al", "N", "Al", "N", "Al", "N", "Al", "N", "Al", "N", "Al", "N", "Al", "N", "Ga", "N", "Ga", "N", "Al", "N", "Al", "N", "Al", "N", "Ga", "N", "Al", "N", "Al", "N", "Al", "N"], "positions_A": [[0.0, 1.837, 1.237], [0.0, 1.837, 3.093], [1.591, 0.919, 3.711], [1.591, 0.919, 0.619], [0.0, 1.837, 6.185], [0.0, 1.837, 8.041], [1.591, 0.919, 8.66], [1.591, 0.919, 5.567], [-1.591, 4.593, 1.237], [-1.591, 4.593, 3.093], [0.0, 3.674, 3.711], [0.0, 3.674, 0.619], [-1.591, 4.593, 6.185], [-1.591, 4.593, 8.041], [0.0, 3.674, 8.66], [0.0, 3.674, 5.567], [3.182, 1.837, 1.237], [3.182, 1.837, 3.093], [4.773, 0.919, 3.711], [4.773, 0.919, 0.619], [3.182, 1.837, 6.185], [3.182, 1.837, 8.041], [4.773, 0.919, 8.66], [4.773, 0.919, 5.567], [1.591, 4.593, 1.237], [1.591, 4.593, 3.093], [3.182, 3.674, 3.711], [3.182, 3.674, 0.619], [1.591, 4.593, 6.185], [1.591, 4.593, 8.041], [3.182, 3.674, 8.66], [3.182, 3.674, 5.567]]}, "structure_after_relaxing": {"cell_A": [[6.364, 0.0, 0.0], [-3.182, 5.511, 0.0], [0.0, 0.0, 9.915]], "symbols": ["Al", "N", "Al", "N", "Al", "N", "Al", "N", "Al", "N", "Al", "N", "Al", "N", "Ga", "N", "Ga", "N", "Al", "N", "Al", "N", "Al", "N", "Ga", "N", "Al", "N", "Al", "N", "Al", "N"], "positions_A": [[0.001, 1.831, 1.225], [-0.001, 1.833, 3.133], [1.588, 0.917, 3.703], [1.556, 0.898, 0.632], [0.002, 1.836, 6.159], [0.003, 1.798, 8.053], [1.588, 0.917, 8.637], [1.591, 0.918, 5.602], [-1.595, 4.597, 1.225], [-1.595, 4.594, 3.133], [-0.005, 3.671, 3.698], [-0.034, 3.655, 0.688], [-1.592, 4.595, 6.159], [-1.624, 4.615, 8.053], [-0.003, 3.673, 8.639], [-0.003, 3.672, 5.603], [3.183, 1.838, 1.214], [3.183, 1.838, 3.181], [4.776, 0.922, 3.715], [4.809, 0.94, 0.608], [3.18, 1.836, 6.167], [3.178, 1.835, 8.076], [4.775, 0.92, 8.623], [4.773, 0.922, 5.612], [1.598, 4.597, 1.225], [1.594, 4.595, 3.19], [3.187, 3.675, 3.715], [3.218, 3.695, 0.608], [1.591, 4.593, 6.155], [1.622, 4.611, 8.055], [3.184, 3.675, 8.623], [3.185, 3.672, 5.612]]}}, "superlattice_before_relaxing": {"cell_A": [[6.364, 0.0, 0.0], [-3.182, 5.511, 0.0], [0.0, 0.0, 29.618]], "symbols": ["Al", "N", "Al", "N", "Al", "N", "Al", "N", "Al", "N", "Al", "N", "Al", "N", "Al", "N", "Al", "N", "Al", "N", "Al", "N", "Al", "N", "Al", "N", "Al", "N", "Al", "N", "Ga", "N", "Al", "N", "Al", "N", "Al", "N", "Al", "N", "Al", "N", "Al", "N", "Al", "N", "Al", "N", "Al", "N", "Al", "N", "Al", "N", "Al", "N", "Al", "N", "Al", "N", "Al", "N", "Ga", "N", "Ga", "N", "Al", "N", "Al", "N", "Al", "N", "Ga", "N", "Al", "N", "Al", "N", "Al", "N", "Al", "N", "Al", "N", "Al", "N", "Al", "N", "Ga", "N", "Al", "N", "Ga", "N", "Al", "N"], "positions_A": [[0.0, 1.837, 1.197], [0.0, 1.837, 3.101], [1.589, 0.92, 3.656], [1.591, 0.918, 0.647], [0.0, 1.837, 6.111], [0.0, 1.837, 8.022], [1.591, 0.919, 8.57], [1.588, 0.92, 5.556], [-1.586, 4.596, 1.208], [-1.588, 4.595, 3.11], [0.0, 3.672, 3.656], [0.0, 3.675, 0.647], [-1.589, 4.594, 6.1], [-1.556, 4.613, 8.0], [0.0, 3.674, 8.57], [0.0, 3.671, 5.556], [3.182, 1.831, 1.208], [3.182, 1.833, 3.11], [4.775, 0.92, 3.656], [4.773, 0.918, 0.647], [3.182, 1.835, 6.1], [3.182, 1.796, 8.0], [4.773, 0.919, 8.57], [4.776, 0.92, 5.556], [1.586, 4.596, 1.208], [1.588, 4.595, 3.11], [3.182, 3.674, 3.651], [3.182, 3.674, 0.704], [1.589, 4.594, 6.1], [1.556, 4.613, 8.0], [3.182, 3.674, 8.572], [3.182, 3.674, 5.557], [0.0, 1.837, 11.028], [0.0, 1.837, 12.932], [1.589, 0.92, 13.486], [1.591, 0.918, 10.478], [-1.586, 4.596, 11.039], [-1.588, 4.595, 12.941], [0.0, 3.672, 13.486], [0.0, 3.675, 10.478], [3.182, 1.831, 11.039], [3.182, 1.833, 12.941], [4.775, 0.92, 13.486], [4.773, 0.918, 10.478], [1.586, 4.596, 11.039], [1.588, 4.595, 12.941], [3.182, 3.674, 13.481], [3.182, 3.674, 10.535], [0.001, 1.831, 15.971], [-0.001, 1.833, 17.879], [1.588, 0.917, 18.449], [1.556, 0.898, 15.377], [0.002, 1.836, 20.905], [0.003, 1.798, 22.799], [1.588, 0.917, 23.382], [1.591, 0.918, 20.348], [-1.595, 4.597, 15.971], [-1.595, 4.594, 17.879], [-0.005, 3.671, 18.444], [-0.034, 3.655, 15.434], [-1.592, 4.595, 20.905], [-1.624, 4.615, 22.799], [-0.003, 3.673, 23.385], [-0.003, 3.672, 20.349], [3.183, 1.838, 15.96], [3.183, 1.838, 17.927], [4.776, 0.922, 18.461], [4.809, 0.94, 15.354], [3.18, 1.836, 20.913], [3.178, 1.835, 22.822], [4.775, 0.92, 23.368], [4.773, 0.922, 20.357], [1.598, 4.597, 15.971], [1.594, 4.595, 17.936], [3.187, 3.675, 18.461], [3.218, 3.695, 15.354], [1.591, 4.593, 20.901], [1.622, 4.611, 22.801], [3.184, 3.675, 23.368], [3.185, 3.672, 20.357], [0.001, 1.831, 25.885], [-0.001, 1.833, 27.794], [1.588, 0.917, 28.364], [1.556, 0.898, 25.292], [-1.595, 4.597, 25.885], [-1.595, 4.594, 27.794], [-0.005, 3.671, 28.358], [-0.034, 3.655, 25.349], [3.183, 1.838, 25.874], [3.183, 1.838, 27.841], [4.776, 0.922, 28.375], [4.809, 0.94, 25.269], [1.598, 4.597, 25.886], [1.594, 4.595, 27.851], [3.187, 3.675, 28.375], [3.218, 3.695, 25.269]]}, "superlattice_after_relaxing": {"cell_A": [[6.364, 0.0, 0.0], [-3.182, 5.511, 0.0], [0.0, 0.0, 29.618]], "symbols": ["Al", "N", "Al", "N", "Al", "N", "Al", "N", "Al", "N", "Al", "N", "Al", "N", "Al", "N", "Al", "N", "Al", "N", "Al", "N", "Al", "N", "Al", "N", "Al", "N", "Al", "N", "Ga", "N", "Al", "N", "Al", "N", "Al", "N", "Al", "N", "Al", "N", "Al", "N", "Al", "N", "Al", "N", "Al", "N", "Al", "N", "Al", "N", "Al", "N", "Al", "N", "Al", "N", "Al", "N", "Ga", "N", "Ga", "N", "Al", "N", "Al", "N", "Al", "N", "Ga", "N", "Al", "N", "Al", "N", "Al", "N", "Al", "N", "Al", "N", "Al", "N", "Al", "N", "Ga", "N", "Al", "N", "Ga", "N", "Al", "N"], "positions_A": [[0.001, 1.838, 1.203], [0.001, 1.838, 3.099], [1.59, 0.919, 3.65], [1.589, 0.917, 0.65], [-0.001, 1.837, 6.105], [-0.001, 1.837, 8.013], [1.59, 0.919, 8.565], [1.589, 0.92, 5.548], [-1.59, 4.593, 1.204], [-1.59, 4.593, 3.103], [0.001, 3.673, 3.65], [-0.003, 3.673, 0.645], [-1.589, 4.594, 6.096], [-1.556, 4.613, 7.994], [-0.0, 3.673, 8.565], [0.0, 3.672, 5.548], [3.182, 1.837, 1.201], [3.181, 1.837, 3.101], [4.774, 0.919, 3.647], [4.776, 0.921, 0.657], [3.182, 1.834, 6.097], [3.182, 1.796, 7.995], [4.773, 0.919, 8.568], [4.775, 0.919, 5.547], [1.59, 4.592, 1.198], [1.59, 4.592, 3.099], [3.182, 3.674, 3.65], [3.186, 3.675, 0.657], [1.588, 4.594, 6.097], [1.555, 4.613, 7.995], [3.181, 3.674, 8.572], [3.182, 3.674, 5.553], [0.001, 1.838, 11.025], [0.002, 1.838, 12.926], [1.587, 0.917, 13.49], [1.591, 0.918, 10.47], [-1.584, 4.597, 11.035], [-1.586, 4.596, 12.932], [-0.004, 3.671, 13.49], [-0.0, 3.674, 10.469], [3.18, 1.829, 11.039], [3.179, 1.831, 12.938], [4.775, 0.92, 13.48], [4.772, 0.918, 10.474], [1.583, 4.595, 11.038], [1.584, 4.593, 12.938], [3.184, 3.676, 13.472], [3.181, 3.674, 10.533], [0.001, 1.838, 15.975], [-0.0, 1.837, 17.886], [1.587, 0.916, 18.451], [1.554, 0.898, 15.396], [0.002, 1.835, 20.91], [0.004, 1.798, 22.805], [1.589, 0.918, 23.385], [1.59, 0.918, 20.352], [-1.591, 4.593, 15.972], [-1.591, 4.592, 17.884], [-0.005, 3.672, 18.455], [-0.036, 3.653, 15.397], [-1.592, 4.596, 20.91], [-1.623, 4.616, 22.805], [-0.002, 3.673, 23.389], [-0.003, 3.673, 20.359], [3.182, 1.838, 15.974], [3.183, 1.838, 17.939], [4.778, 0.923, 18.465], [4.809, 0.939, 15.376], [3.18, 1.836, 20.915], [3.179, 1.835, 22.826], [4.775, 0.921, 23.372], [4.774, 0.922, 20.363], [1.591, 4.592, 15.975], [1.592, 4.593, 17.944], [3.188, 3.676, 18.465], [3.217, 3.695, 15.372], [1.592, 4.593, 20.907], [1.623, 4.612, 22.808], [3.185, 3.675, 23.371], [3.185, 3.674, 20.363], [0.002, 1.832, 25.889], [0.0, 1.833, 27.798], [1.587, 0.916, 28.367], [1.557, 0.899, 25.297], [-1.595, 4.598, 25.888], [-1.595, 4.595, 27.798], [-0.005, 3.671, 28.359], [-0.034, 3.655, 25.356], [3.183, 1.838, 25.879], [3.183, 1.838, 27.85], [4.778, 0.922, 28.379], [4.81, 0.941, 25.274], [1.599, 4.598, 25.888], [1.595, 4.595, 27.855], [3.188, 3.677, 28.378], [3.219, 3.695, 25.274]]}, "run_times": ["r²SCAN+rVV10 relaxation of a strained layer in VASP, 2 runs (32 atoms): 821 to 912 s each on 16 vCPUs (AMD EPYC, Intel Xeon).", "r²SCAN and HSE06 levels of a strained layer in VASP, 2 runs (32 atoms): 803 to 919 s each on 16 vCPUs (AMD EPYC).", "r²SCAN levels of a strained layer, without and with spin–orbit coupling, in VASP, 2 runs (32 atoms): 370 to 441 s each on 16 vCPUs (Intel Xeon).", "r²SCAN relaxation of the superlattice in VASP, 2 runs (96 atoms): 660 to 2,100 s each on 60 vCPUs (AMD EPYC)."]}